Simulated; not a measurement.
{"formula": "ScZrPtGa", "space_group": "Amm2", "property": "relaxed structure and formation energy", "method": {"name": "r²SCAN", "program": "dft", "known_error": "On alloys and other crystals with few anions or none in our tests, it missed measured formation enthalpies by 0.05 eV per atom and volumes by 1.5% on average. Its competing phases and elements may have used any of our builds. Put on one zero, their energies agreed within 0.13 meV per atom in nine of ten, but about one magnetic run in fifty ended in another state."}, "notes": ["A learned potential took the relaxation's first steps, and DFT finished it. No distortion of lower symmetry was looked for, except any that an order of spins or orbitals brings, so the crystal may be unstable against one.", "The values with spin–orbit coupling rest on a further run, with no atom moved. All the others leave it out.", "The hull is built from a list of measured and predicted phases of these elements, in the same method. Most of those were relaxed by a learned potential and then loosely by DFT, which in a few left the potential's cell as it was.", "In our tests the cohesive energies of 22 transition metals missed by 0.4 eV per atom on average, and a compound carries its elements' errors in proportion.", "The states at the Fermi level are averaged over about 0.1 eV.", "Our list of phases has no other structure of this formula, so none was compared."], "values": {"formation_energy_eV_per_atom": -0.956, "energy_above_hull_meV_per_atom": 66, "cohesive_energy_eV_per_atom": 5.52, "band_gap_eV": 0.0, "states_at_fermi_level_per_eV_per_atom": 0.68, "unenhanced_sommerfeld_coefficient_mJ_per_K2_per_mol_of_atoms": 1.6, "density_g_per_cm3": 8.74, "volume_Å3_per_atom": 19.04, "magnetic_order": "none", "formation_energy_with_spin_orbit_eV_per_atom": -0.951, "band_gap_with_spin_orbit_eV": 0.0, "states_at_fermi_level_with_spin_orbit_per_eV_per_atom": 0.66, "dimensions_of_bonding": 3, "is_polar": true, "nearest_neighbours_Å": {"Pt–Ga": 2.71, "Zr–Pt": 2.77, "Sc–Pt": 2.8}, "neighbours": {"Sc": "4 Pt at 2.80 Å, 3 Ga (1 at 2.85 and 2 at 2.91 Å), 4 Zr at 3.49 Å and 2 Sc at 3.51 Å", "Zr": "3 Pt (1 at 2.77 and 2 at 2.97 Å), 4 Ga at 2.82 Å, 4 Sc at 3.49 Å and 2 Zr at 3.51 Å", "Pt": "2 Ga at 2.71 Å, 3 Zr (1 at 2.77 and 2 at 2.97 Å) and 4 Sc at 2.80 Å", "Ga": "2 Pt at 2.71 Å, 4 Zr at 2.82 Å and 3 Sc (1 at 2.85 and 2 at 2.91 Å)"}, "shortest_distances_of_other_pairs_Å": {"Pt–Pt": 3.51, "Ga–Ga": 3.51}, "lowest_mixture_of_other_formulas": [{"formula": "ZrGa", "space_group": "I4_1/amd", "share_of_atoms": 0.5, "formation_energy_eV_per_atom": -0.724, "structure_is_from": "the Materials Project"}, {"formula": "ScPt", "space_group": "Cmcm", "share_of_atoms": 0.5, "formation_energy_eV_per_atom": -1.32, "structure_is_from": "OQMD"}], "energy_above_that_mixture_meV_per_atom": 66}, "structure": {"cell": {"a": 4.198, "b": 3.51, "c": 10.34}, "sites": [["Sc", "2a", 0, 0, 0], ["Zr", "2b", 0.5, 0, 0.2906], ["Pt", "2b", 0.5, 0, 0.5584], ["Ga", "2a", 0, 0, 0.7245]], "relaxed_in": "r²SCAN", "before_relaxation": {"source": "a calculated one from the Alexandria database", "space_group": "Amm2", "cell": {"a": 4.26, "b": 3.456, "c": 10.456}, "sites": [["Sc", "2a", 0, 0, 0], ["Zr", "2b", 0.5, 0, 0.2938], ["Pt", "2b", 0.5, 0, 0.5602], ["Ga", "2a", 0, 0, 0.7249]]}}, "notes_on_the_results": {"notes": ["The formation energy is relative to hcp Sc (ferromagnetic in r²SCAN, unlike the real metal; the moments lower that metal by about 40 meV per Sc atom), ω-Zr (lower in r²SCAN than its usual form), fcc Pt and α-Ga.", "The ScPt in the mixture lies 15 meV per atom below a measured form, which is in space group Pm-3m (COD 1523662).", "No lower state came from starting with parallel or opposed spins."]}, "run_times": {"relaxation_and_ground_state": ["The learned potential PET-MAD, first guess at the structure, which DFT may not use (4 atoms): 11 s on 4 vCPUs (AMD EPYC).", "r²SCAN single point, 13 runs: from 7 s (4 atoms, 420 k-points, light settings) to 30 s (8 atoms, 320 k-points, spin-polarised, light settings) on 4 vCPUs (AMD EPYC), summing to 3.2 min.", "r²SCAN single point (8 atoms, 270 k-points, spin-polarised, light settings): 13 s on 16 vCPUs (AMD EPYC).", "r²SCAN relaxation (4 atoms, 480 k-points, 4 steps): 16 s on 4 vCPUs (AMD EPYC).", "r²SCAN relaxation (4 atoms, 3,000 k-points, 5 steps): 27 s on 16 vCPUs (Intel Xeon).", "r²SCAN single point with band energies (4 atoms, 576 k-points, bands at 446 k-points): 18 s on 4 vCPUs (AMD EPYC).", "r²SCAN single point with density of states (4 atoms, 1,944 k-points): 29 s on 4 vCPUs (AMD EPYC).", "r²SCAN+SOC single point with density of states (4 atoms, 1,944 k-points): 22 s on 16 vCPUs (AMD EPYC).", "Together these used 34 vCPU-minutes."]}}